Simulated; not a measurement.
{"step": "NH3* + I* → NH2* + HI*", "face": "θ-CuAl₂(001)", "about": "Part of a network of reactions for the thermal atomic layer deposition of CuAl2 on itself. The slab was cut from the crystal at rev-vdW-DF2's lattice (a = 6.044, c = 4.870 Å), and is 7.1 Å thick, with its lowest 55% of atoms held and Al outermost. In rev-vdW-DF2 it had the lowest surface energy of 29 endings of 9 low-index faces that aren't polar, each in its smallest cell, at chemical potentials midway between those of the film's equilibria with its two neighbouring solids. In rev-vdW-DF2's tests of this slab with Cl, CO and an adatom, a finer k-mesh than the energies' moved an energy of adsorption by up to 0.07 eV (5.8%), a wider cell (where the site was the same) by 0.02 eV (1.8%), and more held layers by 0.10 eV (8.0%), where the percentages are of those energies' mean size. The film is taken to be this form of the crystal, though it may grow in another, or be amorphous.", "method": "Plane-wave PAW DFT in our DFT code. rev-vdW-DF2 made the structures and vibrations, from starts that learned potentials proposed, and r²SCAN+rVV10, optB88-vdW and RPBE are single points on those structures. optB88-vdW is close kin to rev-vdW-DF2, so their agreement shows little, and RPBE has no dispersion, so it binds large fragments too weakly. A star marks what is adsorbed. Each fragment is alone in its cell on a clean face, where a film that grows is crowded and rough. Energies are electronic, with no zero-point energy unless they say so. The slab is Al64Cu24, with its lowest 48 atoms held, in a cell of 1.46 nm² by 25 Å, with a dipole correction. Its k-mesh is 3×3 for structures and 3×3 for energies, which are extrapolated from a Gaussian smearing of 0.2 eV. Each energy had a search for lower electronic states. rev-vdW-DF2's also tested for a magnet, and the other methods have spin only where it found one. Wavenumbers are with the slab held still, so by the reduced mass the stretch of a bond to one of its atoms is too low, by up to about half where that atom is much the lighter. Reactants and products are each at their lowest found, and apart, from runs that aren't among those timed here. Atoms count as bonded within 1.22 times the sum of their covalent radii plus 0.1 Å, and hollows of different stacking aren't told apart.", "search": "The learned potential PET-MAD began 18 scans and 40 guesses with the bonds half made, and refined the lowest, which it also tried at 24 other places. Another learned potential climbed from 32 copies of the lowest tops. DFT tried 1 of the lowest paths, and a lower one may exist. Moves between sites and conformers are taken to be faster than the step. One calculator jumped between all these structures, which is the likely cause of any warning on its trajectory's energy.", "known_errors": ["Against 15 barriers of small molecules on Ru, Rh, Ir and NiAl, derived from measurements (three are those of functionals that match molecular beams, one of them RPBE), the mean absolute error was 0.41 eV (46% of the mean size) in rev-vdW-DF2, 0.50 (55%) in r²SCAN+rVV10, 0.35 (39%) in optB88-vdW and 0.16 (18%) in RPBE. On average rev-vdW-DF2 put the 7 from the gas 0.56 eV (77%) too low, the 5 splittings on the surface 0.29 eV (31%) too low and the 3 recombinations 0.28 eV (22%) too high. In rev-vdW-DF2, 29 differences between them of over 0.2 eV (0.87 on average) were 58% off, and 86% had the right sign. So rev-vdW-DF2 missed our pass mark (0.2 eV and 25%, with differences under 50% off and 85% right in sign). RPBE met it. Trends between faces are barely tested. No measured case had a halogen, a precursor or a large ligand, or was on Mo or a silicide.", "A random 162 steps were searched again on PET-MAD alone, about three times as hard and from another seed. In rev-vdW-DF2 its top was over 0.1 eV lower (about 14% of a typical barrier) in 24, and that much higher in 11. Only 10 of the lower ones were converged saddles that lead to the products, and those were at most 0.5 eV lower.", "As a test of the program alone, VASP made r²SCAN+rVV10 single points on the same structures for 1099 steps of smaller fragments without spin. Its barriers differed from our DFT code's by a mean 0.004 eV (0.6% of their mean size), and by at most 0.03."], "outcome": "The top is a saddle that was converged on DFT's forces, with a negative curvature along its mode. DFT relaxations from its two sides gave the structures before and after it. Those could stop at 0.05 eV/Å, so either may be a shelf and no true minimum.", "top_above_the_reactants_eV": {"rev-vdW-DF2": 1.81, "r²SCAN+rVV10": 2.1, "optB88-vdW": 1.7, "RPBE": 1.71, "range": "0.40 eV, 22% of their mean size (0.40 eV without RPBE)"}, "reaction_energy_eV": {"rev-vdW-DF2": 1.05, "r²SCAN+rVV10": 1.09, "optB88-vdW": 1.01, "RPBE": 1.08, "range": "0.08 eV, 8% of their mean size (0.08 eV without RPBE)", "signs": "agree"}, "rates": {"about": "By transition-state theory, at kT/h over the highest in free energy of the top and the two sides, with no tunnelling, diffusion or count of equivalent paths. Where two fragments meet, a constant is per site, and is to be multiplied by both coverages. The adsorbate's atoms vibrate harmonically on a rigid slab, with imaginary modes and those under 50 cm⁻¹ raised to that, which understates the entropy of what is loosely bound.", "°C": [200, 300, 400], "forward": {"rev-vdW-DF2_zero_point_change_to_the_top_eV": -0.23, "rev-vdW-DF2_prefactor_over_the_top_at_300_°C_per_s": "6.4e+13", "log10_rate_constant_per_s": {"rev-vdW-DF2": [-3.2, -0.1, 2.1], "r²SCAN+rVV10": [-6.3, -2.6, -0.1], "optB88-vdW": [-2.0, 0.9, 2.9], "RPBE": [-2.2, 0.7, 2.8], "range": [4.3, 3.5, 3.0], "range_without_RPBE": [4.3, 3.5, 3.0]}}, "backward": {"rev-vdW-DF2_zero_point_change_to_the_top_eV": -0.07, "rev-vdW-DF2_prefactor_over_the_top_at_300_°C_per_s": "1.5e+14", "log10_rate_constant_per_s": {"rev-vdW-DF2": [6.7, 8.1, 9.1], "r²SCAN+rVV10": [4.0, 5.9, 7.2], "optB88-vdW": [7.4, 8.7, 9.6], "RPBE": [8.0, 9.2, 10.0], "range": [4.0, 3.3, 2.8], "range_without_RPBE": [3.4, 2.8, 2.4]}}}, "in_rev-vdW-DF2": {"apart": {"NH3*": "N to 1 Al", "I*": "I to 2 Al", "HI*": "no bond to the slab", "NH2*": "N to 2 Al"}, "along_the_path": {"before": {"eV_against_the_top_on_the_structures_mesh": -2.03, "parting_N1–H4_Å": 1.04, "forming_H4–I5_Å": 2.56, "bonded": "N to 1 Al; I to 1 Al"}, "top": {"eV_against_the_top_on_the_structures_mesh": 0.0, "parting_N1–H4_Å": 3.7, "forming_H4–I5_Å": 1.64, "bonded": "N to 1 Al"}, "after": {"eV_against_the_top_on_the_structures_mesh": -0.03, "parting_N1–H4_Å": 5.21, "forming_H4–I5_Å": 1.65, "bonded": "N to 1 Al"}}, "at_the_top": {"bonds_to_the_slab_Å": {"N1–Al(s)": [1.82]}, "own_bonds_Å": {"N1–H2": 1.02, "N1–H3": 1.02, "H4–I5": 1.64}, "bader_charge_e": -0.82, "bader_charges_e": {"N1": -1.49, "H2": 0.34, "H3": 0.34, "H4": -0.05, "I5": 0.04}, "work_function_eV": {"clean": 4.06, "with_it": 3.87}, "largest_move_of_a_slab_atom_Å": 0.55, "wavenumbers_cm-1": "94i 17 18 26 95 108 115 198 266 560 621 1494 2161 3428 3522", "structure_Å": "N1 0.00 0.00 2.27; H2 0.50 -0.59 2.93; H3 -0.78 0.46 2.73; H4 0.02 3.19 4.14; I5 -1.15 3.93 3.26; Al(s) 0.19 -0.21 0.47"}}, "notes_on_the_results": {"doubts": ["The minimum just before the top, with the reactants side by side, lies 0.25 eV below them apart, so the barrier from there is that much higher."]}, "run_times": ["a search for a fragment's poses with the learned potential PET-MAD (92 atoms): 205 s on 16 vCPUs (AMD EPYC).", "a search for a step's saddles with the learned potential PET-MAD (93 atoms): 2,166 s on 16 vCPUs (AMD EPYC).", "rev-vdW-DF2 search for a saddle and its ends in our DFT code, with the learned potential PET-MAD choosing the steps, 2 runs (93 atoms): 173 to 3,736 s each on 16 vCPUs (AMD EPYC).", "rev-vdW-DF2 relaxation of a slab in our DFT code (88 atoms): 45 s on 16 vCPUs (AMD EPYC).", "rev-vdW-DF2 single point on a slab in our DFT code, with a search for lower electronic states, 3 runs (88 to 93 atoms): 29 to 344 s each on 16 vCPUs (AMD EPYC).", "r²SCAN+rVV10 single point on a slab in our DFT code, with a search for lower electronic states, 2 runs (88 to 93 atoms): 112 to 229 s each on 16 vCPUs (AMD EPYC).", "optB88-vdW single point on a slab in our DFT code, with a search for lower electronic states, 2 runs (88 to 93 atoms): 32 to 74 s each on 16 vCPUs (AMD EPYC).", "RPBE single point on a slab in our DFT code, with a search for lower electronic states, 2 runs (88 to 93 atoms): 34 to 58 s each on 16 vCPUs (AMD EPYC).", "searches for saddles and their ends with a learned potential, and not DFT (93 atoms): 44 s on one shared H100.", "rev-vdW-DF2 force constants of an adsorbate by finite differences in our DFT code (93 atoms): 1,642 s on 16 vCPUs (Intel Xeon)."]}